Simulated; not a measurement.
{"formula": "GdTi2O5", "space_group": "Pbam", "property": "surface energy and band edges", "of": {"face": "(1 0 1)", "termination": "Ti, with GdO2 at 0.12 Å beneath it as cut", "pattern": "1 of 2 that end so"}, "method": {"name": "r²SCAN+U (U = 1.4 eV on Ti) on a slab", "program": "dft", "known_error": "Magnets with a gap are untested, and on ten faces of other crystals ionisation energies were on average 0.8 eV too low in r²SCAN and 0.4 eV off in HSE06, and up to 1.7 and 1.1 too low. No slab in those tests had a U."}, "notes": ["The slab was started in the crystal's magnetic order, and no other was tried at the face.", "The moments are sizes, for each element's outermost atoms, however deep those lie. Each is within a sphere whose radius is about 0.4 of its atom's shortest bond, so a change in that bond at the face changes the value by that alone.", "The cut breaks 9.7 Ti–O (1.92 to 2.07 Å) and 7.3 Gd–O (2.41 to 2.63 Å) bonds per nm², for the two new faces together.", "The slab is bare and stoichiometric. A learned potential (PET-OMat, with Tb for Gd) chose its cut and starting positions, from which r²SCAN+U relaxed it, with its middle held. A reconstruction may have been missed.", "The remaining notes are on the crystal's structure and ground state.", "In our tests on oxides, the gap in r²SCAN with a U missed measured ones by 0.5 eV on average, and was about as often too wide as too narrow.", "r²SCAN+U can choose the wrong magnetic order, or give one to a crystal that really has none."], "caution": "Some of these results are doubtful; see the notes after them.", "values": {"surface_energy_J_per_m2": 1.18, "ionisation_energy_eV": 3.18, "electron_affinity_eV": 2.37, "gap_at_face_eV": 0.81, "tensile_surface_stress_averaged_over_directions_N_per_m": -0.3, "outer_atoms_move_out_from_slab_middle_A": {"Ti": -0.31}, "moment_within_spheres_of_topmost_atoms_μB": {"Gd": 6.84, "Ti": 0.43}, "their_moment_within_spheres_in_the_crystal_μB": {"Gd": 6.88, "Ti": 0.0}}, "structure": {"cell": {"a": 7.611, "b": 8.592, "c": 5.857}, "sites": [["Gd", "4g", 0.1439, 0.331, 0], ["Ti", "4e", 0, 0, 0.2474], ["Ti", "4h", 0.1161, 0.6456, 0.5], ["O", "4f", 0, 0.5, 0.2822], ["O", "4g", 0.1732, 0.0593, 0], ["O", "4h", 0.1633, 0.087, 0.5], ["O", "8i", 0.1088, 0.7905, 0.2501]], "relaxed_in": "r²SCAN+U (U = 1.4 eV on Ti)", "starting_structure": "a guess, made by putting other elements into another crystal's structure, and relaxing or resizing it with learned potentials", "slab": {"atoms": 160, "thickness_A": 23.2, "surface_cell": {"a": 8.59, "b": 9.6, "gamma": 90.0}}}, "ground_state": {"method": "r²SCAN+U", "program": "dft", "energy_above_hull_meV_per_atom": 0, "magnetic_order": "antiferromagnetic", "kind_of_order_is_decided_in_this_method": false}, "notes_on_the_results": {"notes": ["A calculation of the band edges in HSE06 failed.", "In the slab's middle, the orbitals that have a U started from the crystal's own filling. Near its faces they went on from a thinner slab's, which had started from that too. The free atoms were slightly shaken. Some or all of the outer Ti ions ended in another filling than the crystal's. The outer ions' other fillings weren't searched, and one may lie lower.", "Another cut of this face gives 1.18 J/m².", "The remaining notes are on the crystal's structure and ground state.", "The magnetic order is undecided, since the lowest states are too close to rank with confidence."]}, "run_times": {"this_property": ["The learned potential PET-OMat, first guess at the structure, which DFT may not use (32 atoms): 11 s on 4 vCPUs (AMD EPYC).", "The learned potential PET-OMat, screening and relaxations of candidate slabs, 4 runs: from 91 s (at most 96 atoms, 1 face) to 8.8 min (at most 96 atoms, 10 faces) on 16 vCPUs, summing to 18 min.", "r²SCAN+U relaxation in a fixed cell, 8 runs (spin-polarised): from 2.4 min (32 atoms, 80 k-points, 6 steps) to 37 min (96 atoms, 9 k-points, cell with vacuum, 10 steps) on 16 vCPUs (AMD EPYC), summing to 2.1 h.", "r²SCAN+U relaxation in a fixed cell, 2 runs (160 atoms, 9 k-points, spin-polarised, cell with vacuum, 7 steps): 12 to 13 min each on 32 vCPUs (AMD EPYC).", "r²SCAN+U single point, 13 runs (spin-polarised): from 89 s (32 atoms, 80 k-points) to 18 min (160 atoms, 12 k-points, cell with vacuum) on 16 vCPUs, summing to 62 min.", "r²SCAN+U single point with band energies, 5 runs (spin-polarised): from 23 s (32 atoms, 24 k-points, bands at 1 k-point) to 20 min (160 atoms, 12 k-points, bands at 17 k-points, cell with vacuum) on 16 vCPUs, summing to 52 min.", "HSE06 single point with band energies (32 atoms, 24 k-points, bands at 4 k-points, spin-polarised): 2.6 min on 16 vCPUs (AMD EPYC).", "HSE06 single point, with its SCF unconverged, 2 runs (64 atoms, 6 k-points, spin-polarised, cell with vacuum): 22 to 32 min each on 16 vCPUs (AMD EPYC).", "HSE06 single point, with its SCF unconverged, 3 runs (96 atoms, 4 k-points, spin-polarised, cell with vacuum): 42 to 89 min each on 32 vCPUs (AMD EPYC), summing to 2.9 h.", "HSE06 single point, unfinished (96 atoms, 4 k-points, spin-polarised, cell with vacuum): 5.0 h on 32 vCPUs (AMD EPYC).", "Together these used 350 vCPU-hours.", "These runs were for 4 cuts of its faces together."]}}